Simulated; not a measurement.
{"formula": "Rb2CrBr6", "space_group": "Fm-3m", "property": "altermagnetism and spin splitting", "method": {"name": "r²SCAN+U+rVV10 (U = 1 eV on Cr)", "program": "dft", "known_error": "Its classing of a given order agreed with a second analysis for all 137 antiferromagnets in our tests, so it is as sure as the calculated order and structure."}, "notes": ["These values belong to the calculated collinear order, which may well not be the real one, and another order would have others.", "The remaining notes are on the crystal's structure and ground state.", "r²SCAN+U+rVV10 can choose the wrong magnetic order, or give one to a crystal that really has none."], "caution": "The crystal's structure or ground state is in some doubt; see the notes after the results.", "structure": {"cell": {"a": 10.29}, "sites": [["Rb", "8c", 0.25, 0.25, 0.25], ["Cr", "4a", 0, 0, 0], ["Br", "24e", 0.2429, 0, 0]], "relaxed_in": "r²SCAN+U+rVV10 (U = 1 eV on Cr)", "starting_structure": "a calculated one from the Alexandria database"}, "values": {"is_altermagnet": false, "largest_spin_moment_within_a_sphere_μB": 2.88}, "ground_state": {"method": "r²SCAN+U+rVV10", "program": "dft", "energy_above_hull_meV_per_atom": 57, "magnetic_order": "antiferromagnetic", "kind_of_order_is_decided_in_this_method": false}, "notes_on_the_results": {"notes": ["In the calculated order, spins are opposed in 2/3 of the Cr–Cr pairs at 7.28 Å and in none at 10.29 Å. The real crystal's pattern can be another.", "It isn't an altermagnet, since a translation takes one spin's atoms to the other's, which makes the two spins' bands the same at every k-point. None of the orders that were searched is one.", "The remaining notes are on the crystal's structure and ground state.", "The magnetic order is undecided, since the lowest states are too close to rank with confidence.", "The crystal comes out as a metal with its U, which suits insulators: a U favours moments, and an order of charges or orbitals that would open a gap can be missed."]}}